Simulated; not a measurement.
{"formula": "Re2P5", "space_group": "P-1", "property": "Bader charges", "method": {"name": "r²SCAN, with Bader's analysis of the density", "program": "our DFT code", "known_error": "In our tests on over 100 crystals, our DFT code's and VASP's mean charges of an element differed by 0.01 e in the median, and by about 0.3 e at most, in perchlorates, where our DFT code's match a calculation with all the electrons."}, "notes": ["Sites are numbered by element in the order of the structure's list, and are given only where an element's atoms differ by 0.05 e or more.", "A Bader charge is not an oxidation state: in a salt it's usually smaller, and in an alloy it also counts how the atoms share the space.", "Our own script averages the atoms' charges, and gives any maximum of the density on a bond between two like atoms of a non-metal or metalloid to those atoms.", "The values leave out spin–orbit coupling."], "structure": {"cell": {"a": 7.35, "b": 8.251, "c": 8.363, "alpha": 69.77, "beta": 67.88, "gamma": 87.07}, "sites": [["Re", "2i", 0.0566, 0.0879, 0.0976], ["Re", "2i", 0.1786, 0.5204, 0.2502], ["Re", "2i", 0.3037, 0.142, 0.7103], ["Re", "2i", 0.4258, 0.5783, 0.8577], ["P", "2i", 0.0228, 0.7823, 0.168], ["P", "2i", 0.108, 0.4158, 0.0479], ["P", "2i", 0.1364, 0.0403, 0.3679], ["P", "2i", 0.1607, 0.584, 0.5208], ["P", "2i", 0.2703, 0.8441, 0.7401], ["P", "2i", 0.281, 0.2532, 0.4034], ["P", "2i", 0.3188, 0.8354, 0.4648], ["P", "2i", 0.3755, 0.4517, 0.636], ["P", "2i", 0.3986, 0.0858, 0.9533], ["P", "2i", 0.4651, 0.6917, 0.056]], "relaxed_in": "r²SCAN", "starting_structure": "a measured one from the Crystallography Open Database"}, "values": {"mean_charges_e": {"Re": 0.57, "P": -0.23}, "charges_of_unlike_sites_e": {"P1": -0.42, "P2": -0.29, "P3": -0.08, "P4": -0.15, "P5": -0.28, "P6": -0.3, "P7": -0.12, "P8": -0.18, "P9": -0.1, "P10": -0.39}, "mean_basin_volumes_Å3": {"Re": 14.9, "P": 16.0}}, "ground_state": {"method": "r²SCAN", "program": "our DFT code", "energy_above_hull_meV_per_atom": 0, "magnetic_order": "none"}, "notes_on_the_results": {"notes": ["The remaining notes are on the crystal's structure and ground state.", "At its size, the gap in r²SCAN is typically 20 to 40% too narrow, by our tests, and can be under half the real one."]}, "run_times": {"this_property": ["Our DFT code, r²SCAN single point with Bader charges (28 atoms, 100 k-points): 41 s on 16 vCPUs (AMD EPYC)."]}}